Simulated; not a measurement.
{"formula": "Y2H2TeSe", "space_group": "P-3m1", "property": "refractive index and optical absorption", "method": {"name": "r²SCAN by independent particles, moved to HSE06's gap, without excitons, local fields, phonons or spin–orbit coupling", "program": "dft", "known_error": "In our tests on 54 crystals with direct gaps over 1.2 eV, it missed the refractive index measured below the gap by 3% on average, while Abbe numbers were about a quarter too high, and absorption near the edge was often only half the measured."}, "notes": ["If p, d or f levels of Te form a band edge, spin–orbit coupling mixes them, which can brighten a weak or forbidden transition, though not one that parity forbids.", "The onsets share the error of HSE06's gap. In our tests on 150 semiconductors to which it gave 1 to 4 eV, HSE06 missed the measured gap by 0.3 eV on average, and was up to about 1 eV too narrow in ionic ones.", "The remaining notes are on the crystal's structure and ground state.", "The gap in r²SCAN is typically 20 to 30% too narrow, by our tests.", "With spin–orbit coupling a gap in r²SCAN is usually too narrow, so it needn't be nearer the real one than the gap without."], "caution": "Some of these results are doubtful; see the notes after them.", "values": {"refractive_index_at_long_wavelengths": 2.86, "electronic_permittivity": 8.19, "refractive_index_at_589_nm": 3.15, "refractive_index_at_589_nm_by_polarisation": {"across c": 3.13, "along c": 3.2}, "birefringence_at_long_wavelengths": 0.062, "birefringence_at_589_nm": 0.062, "abbe_number": null, "onset_of_direct_absorption_at_1_per_μm_eV": 2.49, "onset_above_band_gap_eV": 0.06, "onset_of_direct_absorption_at_10_per_μm_eV": 2.93, "direct_absorption_at_589_nm_per_μm": 0, "efficiency_of_an_ideal_solar_cell_0.5_μm_thick_by_direct_absorption_percent": 12.8}, "structure": {"cell": {"a": 3.919, "c": 8.211}, "sites": [["Y", "2d", "1/3", "2/3", 0.265], ["H", "2d", "1/3", "2/3", 0.7414], ["Te", "1a", 0, 0, 0], ["Se", "1b", 0, 0, 0.5]], "relaxed_in": "r²SCAN", "starting_structure": "a calculated one from the Alexandria database"}, "ground_state": {"method": "r²SCAN", "program": "dft", "energy_above_hull_meV_per_atom": 39, "magnetic_order": "none"}, "notes_on_the_results": {"notes": ["Every transition is moved up by 0.35 eV, which makes the least direct gap 2.43 eV, as in HSE06. That is also its band gap.", "The transition across r²SCAN's least direct gap, at Γ, is weak: its Kane energy 2|p|²/m is 0.99 eV, as a mean over polarisations (0.02 across c and 2.9 along c). Several states lie at each end, and the Kane energy is summed over those at one end. The first transition at that point whose mean Kane energy is 1 eV or more lies 0.09 eV higher.", "The polarisations' onsets lie close together: their spread, from where one reaches 1 per μm to where all do, is 0.08 eV.", "Up to 9 eV, the mean ε₂, smoothed by 0.1 eV, has a peak of 16 at 4.9 eV.", "The mean index rises by 0.3881 from 656 to 486 nm, for an Abbe number of 5.6, which doesn't count, since the crystal absorbs at or near those wavelengths.", "Sunlight (AM1.5G) offers 7.1 mA/cm² above the band gap of 2.43 eV, of which a film 500 nm thick on a mirror, with no reflection at its front, absorbs 6.5. With only the radiative loss of a perfect absorber with that gap, a film's efficiency would be 12.8%.", "Spin–orbit coupling, which is left out, narrows the least direct gap by 0.29 eV, and may move the onsets by as much."]}, "run_times": {"this_property": ["HSE06 single point with band energies (6 atoms, 108 k-points, bands at 2 k-points): 15 s on 16 vCPUs (Intel Xeon).", "r²SCAN single point with independent-particle optics (6 atoms, 196 k-points, 61 bands, k·p interpolation between the k-points): 22 s on 4 vCPUs (Intel Xeon).", "r²SCAN single point with independent-particle optics (6 atoms, 196 k-points, 1 k-point for the optics, 21 empty bands): 9 s on 4 vCPUs (Intel Xeon).", "Together these used 6.1 vCPU-minutes."]}}